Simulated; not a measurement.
{"formula": "C6H8N2O2S2", "space_group": "P2_1/c", "property": "electric field gradients and quadrupole couplings", "method": {"name": "r²SCAN+rVV10", "program": "dft", "known_error": "In our tests on 74 crystals, 83 quadrupole couplings of various elements lay typically 10% from the measured ones, and within 25% four times in five, though small ones can be far off."}, "notes": ["The gradients are for atoms at rest. Vzz is the tensor's principal value of largest size. A coupling is the size of eQVzz/h, for the isotope's tabulated quadrupole moment Q (Stone, IAEA, INDC(NDS)-0833, 2021). A site's number counts its element's sites in the structure's order.", "Our tests had no ²H, and no ¹⁴N in a molecule. Where water or a CH₃, NH₃ or NH₄ group turns, a measured coupling is an average, and can be far smaller.", "The remaining notes are on the crystal's structure and ground state.", "In a crystal of molecules, the gap in r²SCAN+rVV10 was typically 35 to 45% narrower than by G₀W₀ in our tests."], "caution": "Some of these results are doubtful; see the notes after them.", "structure": {"cell": {"a": 7.966, "b": 8.399, "c": 11.935, "beta": 97.84}, "sites": [["C", "4e", 0.0759, 0.176, 0.4757], ["C", "4e", 0.1546, 0.1627, 0.9748], ["C", "4e", 0.2086, 0.0783, 0.0697], ["C", "4e", 0.3145, 0.6376, 0.4877], ["C", "4e", 0.3396, 0.6788, 0.2916], ["C", "4e", 0.3617, 0.6533, 0.8383], ["H", "4e", 0.0462, 0.6706, 0.0782], ["H", "4e", 0.0571, 0.147, 0.5622], ["H", "4e", 0.1576, 0.0846, 0.4464], ["H", "4e", 0.1873, 0.1315, 0.1495], ["H", "4e", 0.2532, 0.6776, 0.2126], ["H", "4e", 0.2452, 0.5847, 0.8205], ["H", "4e", 0.4614, 0.627, 0.2788], ["H", "4e", 0.4649, 0.5937, 0.8046], ["O", "4e", 0.0337, 0.0741, 0.7674], ["O", "4e", 0.3178, 0.1861, 0.7981], ["N", "4e", 0.2675, 0.5865, 0.3787], ["N", "4e", 0.2877, 0.5665, 0.5796], ["S", "4e", 0.1889, 0.095, 0.8438], ["S", "4e", 0.4176, 0.6787, 0.9902]], "relaxed_in": "r²SCAN+rVV10", "starting_structure": "a measured one from the Crystallography Open Database"}, "values": {"sites": {"C1": {"Vzz_1e21_V_per_m2": 1.35, "asymmetry": 0.26}, "C2": {"Vzz_1e21_V_per_m2": 1.9, "asymmetry": 0.57}, "C3": {"Vzz_1e21_V_per_m2": 2.78, "asymmetry": 0.85}, "C4": {"Vzz_1e21_V_per_m2": -2.43, "asymmetry": 0.31}, "C5": {"Vzz_1e21_V_per_m2": 3.84, "asymmetry": 0.34}, "C6": {"Vzz_1e21_V_per_m2": 3.09, "asymmetry": 0.54}, "H1": {"Vzz_1e21_V_per_m2": 2.82, "asymmetry": 0.04, "isotope": "2H", "quadrupole_coupling_size_MHz": 0.195, "highest_NQR_line_MHz": 0.148}, "H2": {"Vzz_1e21_V_per_m2": 2.72, "asymmetry": 0.05, "isotope": "2H", "quadrupole_coupling_size_MHz": 0.188, "highest_NQR_line_MHz": 0.143}, "H3": {"Vzz_1e21_V_per_m2": 2.79, "asymmetry": 0.04, "isotope": "2H", "quadrupole_coupling_size_MHz": 0.193, "highest_NQR_line_MHz": 0.146}, "H4": {"Vzz_1e21_V_per_m2": 2.73, "asymmetry": 0.1, "isotope": "2H", "quadrupole_coupling_size_MHz": 0.189, "highest_NQR_line_MHz": 0.146}, "H5": {"Vzz_1e21_V_per_m2": 2.76, "asymmetry": 0.05, "isotope": "2H", "quadrupole_coupling_size_MHz": 0.19, "highest_NQR_line_MHz": 0.145}, "H6": {"Vzz_1e21_V_per_m2": 2.71, "asymmetry": 0.03, "isotope": "2H", "quadrupole_coupling_size_MHz": 0.187, "highest_NQR_line_MHz": 0.142}, "H7": {"Vzz_1e21_V_per_m2": 2.66, "asymmetry": 0.04, "isotope": "2H", "quadrupole_coupling_size_MHz": 0.184, "highest_NQR_line_MHz": 0.139}, "H8": {"Vzz_1e21_V_per_m2": 2.8, "asymmetry": 0.01, "isotope": "2H", "quadrupole_coupling_size_MHz": 0.194, "highest_NQR_line_MHz": 0.146}, "O1": {"Vzz_1e21_V_per_m2": 12.1, "asymmetry": 0.3, "isotope": "17O", "quadrupole_coupling_size_MHz": 7.52, "highest_NQR_line_MHz": 2.22}, "O2": {"Vzz_1e21_V_per_m2": 11.7, "asymmetry": 0.34, "isotope": "17O", "quadrupole_coupling_size_MHz": 7.24, "highest_NQR_line_MHz": 2.13}, "N1": {"Vzz_1e21_V_per_m2": -9.2, "asymmetry": 0.13, "Vzz_axis": "at 83° to its shortest bond (to C)", "isotope": "14N", "quadrupole_coupling_size_MHz": 4.54, "highest_NQR_line_MHz": 3.56}, "N2": {"Vzz_1e21_V_per_m2": -7.32, "asymmetry": 0.49, "Vzz_axis": "at 58° to its shortest bond (to C)", "isotope": "14N", "quadrupole_coupling_size_MHz": 3.62, "highest_NQR_line_MHz": 3.16}, "S1": {"Vzz_1e21_V_per_m2": 7.52, "asymmetry": 0.42, "isotope": "33S", "quadrupole_coupling_size_MHz": 12.6, "highest_NQR_line_MHz": 6.5}, "S2": {"Vzz_1e21_V_per_m2": -22.4, "asymmetry": 0.79, "isotope": "33S", "quadrupole_coupling_size_MHz": 37.5, "highest_NQR_line_MHz": 20.6}}}, "ground_state": {"method": "r²SCAN+rVV10", "program": "dft", "energy_above_hull_meV_per_atom": 275, "magnetic_order": "none"}, "notes_on_the_results": {"notes": ["By Löwdin's projections, N1's p orbital along the axis of Vzz holds 1.62 electrons, and the two across it 1.22 each on average; N2's p orbital along the axis of Vzz holds 1.59 electrons, and the two across it 1.20 each on average. These counts move charge from anions to cations, so they compare only between sites with like neighbours, and to about 0.03 electron. In our tests such counts followed large changes of a gradient, but not always those of about 10%.", "Where the asymmetry is near 1, Vzz's sign and axis say little.", "The remaining notes are on the crystal's structure and ground state.", "Its volume ends 7% smaller than in the measured structure from which it began. The calculation leaves out thermal and zero-point expansion."]}, "run_times": {"this_property": ["r²SCAN+rVV10 single point with electric field gradients (80 atoms, 60 k-points): 51 s on 16 vCPUs (Intel Xeon).", "r²SCAN+rVV10 single point (80 atoms, 60 k-points): 73 s on 16 vCPUs (Intel Xeon).", "Together these used 33 vCPU-minutes."]}}